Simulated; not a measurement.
{"formula": "RbFeS2", "space_group": "Immm", "property": "electronic permittivity and Born charges", "method": {"name": "HSE06 perturbation theory, with the ions held, on the structure from r²SCAN+rVV10, in its magnetic order", "program": "dft", "known_error": "In our tests of HSE06 on 15 magnetic insulators, beside four in which it gave no value or didn't finish, the electronic permittivity was typically 6% from the measured one, and no crystal's mean error was much over 10%, except in two compounds of Eu, whose values were 20 and 51% too high."}, "notes": ["The indices and the reflectance, at normal incidence, hold well below the gap and above the vibrations, and the polarisability is by Clausius and Mossotti's relation. A single permittivity is a mean over directions, and the single index and the reflectance follow from the mean electronic permittivity. The principal indices are listed lowest first, and the birefringence is their spread.", "Tensors have x along a and y in the plane of a and b, and a Born tensor is that of the atom at its site's listed position, with a row for each direction of the field. An element's sites are numbered in the structure's order.", "The structure's stability wasn't tested in HSE06.", "The remaining notes are on the crystal's structure and ground state.", "A real form can lie above another if it is made at high pressure or temperature. DFT can also misrank two forms, as r²SCAN puts rutile above anatase, and hcp Co above bcc.", "Without a U, the gap in r²SCAN+rVV10 of a compound with moments on an open d shell can be several times too narrow.", "r²SCAN+rVV10 can choose the wrong magnetic order, or give one to a crystal that really has none."], "caution": "Some of these results are doubtful; see the notes after them.", "values": {"electronic_permittivity": 4.53, "refractive_index": 2.13, "principal_refractive_indices": [1.911, 2.007, 2.434], "birefringence": 0.523, "reflectance_below_the_gap": 0.13, "electronic_polarisability_Å3_per_formula_unit": 13.4, "electronic_permittivity_tensor": [[5.93, 0, 0], [0, 4.03, 0], [0, 0, 3.65]], "born_charges_e": [{"site": "Rb", "mean": 1.36, "tensor": [[1.33, 0, 0], [0, 1.4, 0], [0, 0, 1.33]]}, {"site": "Fe", "mean": 1.74, "tensor": [[3.06, 0, 0], [0, 1.11, 0], [0, 0, 1.04]]}, {"site": "S1", "mean": -1.54, "tensor": [[-2.17, 0, 0], [0, -1.95, 0], [0, 0, -0.51]]}, {"site": "S2", "mean": -1.55, "tensor": [[-2.23, 0, 0], [0, -0.56, 0], [0, 0, -1.86]]}]}, "structure": {"cell": {"a": 5.386, "b": 6.854, "c": 11.232}, "sites": [["Rb", "4i", 0, 0, 0.3282], ["Fe", "4e", 0.2492, 0, 0], ["S", "4g", 0, 0.257, 0], ["S", "4j", 0.5, 0, 0.1583]], "relaxed_in": "r²SCAN+rVV10", "starting_structure": "a calculated one from the Materials Project"}, "ground_state": {"method": "r²SCAN+rVV10", "program": "dft", "energy_above_hull_meV_per_atom": 8, "magnetic_order": "antiferromagnetic"}, "notes_on_the_results": {"notes": ["Where the gap without exact exchange is narrow or closed, as it is here, HSE06's electronic permittivity can be far off.", "The remaining notes are on the crystal's structure and ground state.", "The crystal lies 8 meV per atom above another structure of this formula, one from the Materials Project in space group C2/c."]}, "run_times": {"this_property": ["HSE06 single point (8 atoms, 48 k-points, spin-polarised): 30 s on 16 vCPUs (AMD EPYC).", "HSE06 DFPT permittivity and Born charges with their ground state (8 atoms, 48 k-points, further k-points of its own for the field's response, spin-polarised): 2.4 min on 32 vCPUs (AMD EPYC).", "Together these used 84 vCPU-minutes."]}}